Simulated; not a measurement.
{"property": "binding energies and charge levels of a defect pair", "host": "monoclinic HfO₂", "formula": "HfO2", "space_group": "P2_1/c", "defect": "N on a site of O next to Si on a site of Hf", "symbol": "N_O–Si_Hf", "method": "The defects' values and the gaps are calculated by DFT, and not measured. The main ones are the hybrid HSE06's, with PBE0's and r²SCAN's beside them where those were obtained. The program is the DFT code, a plane-wave PAW code, at 420 eV, with one mean-value k-point in each supercell. In every functional the cell is held at r²SCAN's lattice, and the host's sites and the distances between them are r²SCAN's. At each charge r²SCAN relaxed many starts in the small cell (sites, bonds made or broken, spins and random moves), and the best of those in the main cell. HSE06 then relaxed the best few at the charges that might be stable, with further starts where a carrier might settle on one atom. PBE0, whose gap is wider, relaxed HSE06's lowest states again. Charged cells have Kumagai and Oba's correction (Phys. Rev. B 89, 195205), by our own code, with the static permittivity. Band edges are the perfect crystal's in the same functional, a hybrid's from a coarse mesh plus r²SCAN's change to a fine one, and they aren't shifted to the measured gap. As a check of the size, r²SCAN's lowest structures were relaxed again in the large cell. There is no spin–orbit coupling, dispersion term or vibrational energy. Each run's spin is collinear and fixed. Open shells with no net spin were tried only on dangling bonds in a covalent crystal, or where some moments had turned over by themselves. Holes on separate anions were mostly tried only with parallel spins, so their net spin is undecided.", "known_error": "Against 60 measured levels of pairs, most of them in Si and none a deep one in an oxide, this method's HSE06 missed by 0.09 eV on average and by at most 0.42, so close levels or spins may be in the wrong order, and 14 of the 60 came out metastable or at or beyond a band's edge. Against 18 measured binding energies HSE06 missed by 0.21 eV on average and by at most 0.74, nearly always binding too strongly. Other functionals' values weren't checked against measurements. Levels in wide-gap oxides and nitrides are probably less sure, since they move with the share of exact exchange. The large cell moved about 95% of r²SCAN's levels and bindings by 0.09 eV or less, though it tends to move a layered host's further. Searching 61 defects again, with three times the random moves, found a lower state in HSE06 for 5 of them, by 0.2 to 0.5 eV, and at 7 of 183 stable charges.", "definitions": "The two parts are nearest neighbours of their kinds of site, except where an atom has left its site and joins them, and an interstitial lies beside its partner or on an atom beside it. A binding energy is the separate parts' energy less the pair's, so it's positive where they attract. At a fixed charge the parts share it in the cheapest way that their counted states allow, which may leave a hole (h⁺) or an electron (e⁻) to the crystal. At a given Fermi level each has its own stable charge, and electrons come and go at that level. A neutral defect is the lowest of its neutral state and its charged ones with their carriers given to the crystal, at the band's edge or self-trapped. Each charge has the lowest sites, shape and spin that were found for it, so a level may join states on unlike sites. Levels are thermodynamic. Stable charges, structures and unlabelled values are HSE06's. A level at or just beyond an edge is of a localised state, and may lie inside the real gap, above all where HSE06's is too narrow. Another functional's values are for the same charges, from its own valence band, and may lie outside its own gap. They're left out where no such state was obtained in it, or its lowest isn't counted. A state isn't counted if a carrier has over 30% of its weight spread on the far half of the atoms, so shallow, hydrogen-like levels are missing, and such a donor or acceptor shows as charged across the gap. Nor is one in which the host breaks down at an extreme charge, by joining its anions with more holes than the parts bring or by further atoms leaving their sites, though most that have a milder charge's shape do count, as do most pairs with v_O at +2. Such states weren't searched in full. A state's energy is its cell's less the perfect cell's, with its electrons exchanged at the valence band's top and no reservoir for its atoms. Its nearest atoms are in Å from its middle. An atom's moment is the spin in its share of the cell, which can be a neighbour's dangling bond's. A small v is a vacancy.", "notes_with_values_in_HSE06_unless_they_name_another_method": ["Some of these results are doubtful; see the notes after them."], "band_gap_eV": {"HSE06": 5.69, "PBE0": 6.45, "r2SCAN": 4.59}, "binding_energies": {"at_fixed_charge": [{"reaction": "N_O(+4) + Si_Hf(+1) → N_O–Si_Hf(+5)", "doubt": "Undecided, since in HSE06 it would move by +0.5 eV with the rearranged states that aren't counted.", "binding_eV": {"HSE06": 2.0, "PBE0": 2.0, "r2SCAN": 2.22, "r2SCAN_in_the_large_cell": 2.21}}, {"reaction": "N_O(+4) + Si_Hf(0) → N_O–Si_Hf(+4)", "binding_eV": {"HSE06": 2.54, "PBE0": 2.54, "r2SCAN": 2.42, "r2SCAN_in_the_large_cell": 2.4}}, {"reaction": "N_O(+3) + Si_Hf(0) → N_O–Si_Hf(+3)", "binding_eV": {"HSE06": 2.82, "PBE0": 2.82, "r2SCAN": 2.67, "r2SCAN_in_the_large_cell": 2.62}}, {"reaction": "N_O(+2) + Si_Hf(0) → N_O–Si_Hf(+2)", "binding_eV": {"HSE06": 1.88, "PBE0": 1.88, "r2SCAN": 1.79, "r2SCAN_in_the_large_cell": 1.78}}, {"reaction": "N_O(-1) + Si_Hf(0) → N_O–Si_Hf(-1)", "binding_eV": {"HSE06": 0.52, "PBE0": 0.51, "r2SCAN": 0.46, "r2SCAN_in_the_large_cell": 0.43}}, {"reaction": "N_O(-1) + Si_Hf(-1) → N_O–Si_Hf(-2)", "binding_eV": {"HSE06": -0.22, "PBE0": -0.22, "r2SCAN": -0.2, "r2SCAN_in_the_large_cell": -0.21}}, {"reaction": "N_O(-1) + Si_Hf(-2) → N_O–Si_Hf(-3)", "binding_eV": {"HSE06": -0.71, "PBE0": -0.71, "r2SCAN": -0.64, "r2SCAN_in_the_large_cell": -0.66}}], "by_fermi_level_in_HSE06": [{"fermi_level": "the host's own trapped hole's", "reaction": "N_O(+6) + Si_Hf(+1) + 2 e⁻ → N_O–Si_Hf(+5)", "doubt": "Undecided, since in HSE06 it would move by +0.5 eV with the rearranged states that aren't counted.", "binding_eV": {"HSE06": 1.46}}, {"fermi_level": "mid-gap", "reaction": "N_O(-1) + Si_Hf(0) → N_O–Si_Hf(-1)", "binding_eV": {"HSE06": 0.52}}, {"fermi_level": "the conduction band's bottom", "reaction": "N_O(-1) + Si_Hf(-2) → N_O–Si_Hf(-3)", "binding_eV": {"HSE06": -0.71}}], "between_neutral_defects_in_HSE06": {"binding_eV": {"HSE06": 0.82}, "with_their_carriers_in_the_crystal": []}}, "stable_charges_in_HSE06": [5, 4, 3, 2, -1, -2, -3], "charge_transition_levels": [{"transition": "(+5/+4)", "above_valence_band_eV": {"HSE06": 0.16, "PBE0": 0.54, "r2SCAN": -0.1, "r2SCAN_in_the_large_cell": -0.1}, "below_conduction_band_in_HSE06_eV": 5.53}, {"transition": "(+4/+3)", "above_valence_band_eV": {"HSE06": 1.03, "PBE0": 1.41, "r2SCAN": 0.26, "r2SCAN_in_the_large_cell": 0.29}, "below_conduction_band_in_HSE06_eV": 4.65}, {"transition": "(+3/+2)", "above_valence_band_eV": {"HSE06": 2.14, "PBE0": 2.53, "r2SCAN": 1.23, "r2SCAN_in_the_large_cell": 1.17}, "below_conduction_band_in_HSE06_eV": 3.54}, {"transition": "(+2/-1)", "above_valence_band_eV": {"HSE06": 2.17, "PBE0": 2.56, "r2SCAN": 1.37, "r2SCAN_in_the_large_cell": 1.39}, "below_conduction_band_in_HSE06_eV": 3.52}, {"transition": "(-1/-2)", "above_valence_band_eV": {"HSE06": 5.44, "PBE0": 5.83, "r2SCAN": 4.55, "r2SCAN_in_the_large_cell": 4.57}, "below_conduction_band_in_HSE06_eV": 0.24}, {"transition": "(-2/-3)", "above_valence_band_eV": {"HSE06": 5.48, "PBE0": 5.88, "r2SCAN": 4.77, "r2SCAN_in_the_large_cell": 4.78}, "below_conduction_band_in_HSE06_eV": 0.21}], "levels_of_metastable_charges_between": [{"transition": "(+2/+1)", "above_valence_band_eV": {"HSE06": 2.2, "PBE0": 2.57, "r2SCAN": 1.37, "r2SCAN_in_the_large_cell": 1.38}, "below_conduction_band_in_HSE06_eV": 3.49}, {"transition": "(+1/0)", "above_valence_band_eV": {"HSE06": 2.42, "r2SCAN": 1.48}, "below_conduction_band_in_HSE06_eV": 3.26}, {"transition": "(0/-1)", "above_valence_band_eV": {"HSE06": 1.89, "r2SCAN": 1.27}, "below_conduction_band_in_HSE06_eV": 3.8}], "parts_alone": {"N_O": {"stable_charges_in_HSE06": [6, 5, 4, 2, -1], "charge_transition_levels": [{"transition": "(+6/+5)", "above_valence_band_eV": {"HSE06": 0.22, "PBE0": 0.6, "r2SCAN": -0.72, "r2SCAN_in_the_large_cell": -0.7}, "below_conduction_band_in_HSE06_eV": 5.47}, {"transition": "(+5/+4)", "above_valence_band_eV": {"HSE06": 0.53, "PBE0": 0.91, "r2SCAN": -0.15, "r2SCAN_in_the_large_cell": -0.15}, "below_conduction_band_in_HSE06_eV": 5.15}, {"transition": "(+4/+2)", "above_valence_band_eV": {"HSE06": 1.26, "PBE0": 1.64, "r2SCAN": 0.43, "r2SCAN_in_the_large_cell": 0.42}, "below_conduction_band_in_HSE06_eV": 4.43}, {"transition": "(+2/-1)", "above_valence_band_eV": {"HSE06": 1.71, "PBE0": 2.1, "r2SCAN": 0.93, "r2SCAN_in_the_large_cell": 0.94}, "below_conduction_band_in_HSE06_eV": 3.97}], "levels_of_metastable_charges_between": [{"transition": "(+4/+3)", "above_valence_band_eV": {"HSE06": 1.31, "PBE0": 1.7, "r2SCAN": 0.51, "r2SCAN_in_the_large_cell": 0.51}, "below_conduction_band_in_HSE06_eV": 4.37}, {"transition": "(+3/+2)", "above_valence_band_eV": {"HSE06": 1.21, "PBE0": 1.58, "r2SCAN": 0.35, "r2SCAN_in_the_large_cell": 0.33}, "below_conduction_band_in_HSE06_eV": 4.48}, {"transition": "(+2/+1)", "above_valence_band_eV": {"HSE06": 1.81, "PBE0": 2.2, "r2SCAN": 1.09, "r2SCAN_in_the_large_cell": 1.09}, "below_conduction_band_in_HSE06_eV": 3.87}, {"transition": "(+1/0)", "above_valence_band_eV": {"HSE06": 1.75, "PBE0": 2.12, "r2SCAN": 0.8, "r2SCAN_in_the_large_cell": 0.82}, "below_conduction_band_in_HSE06_eV": 3.94}, {"transition": "(0/-1)", "above_valence_band_eV": {"HSE06": 1.58, "PBE0": 1.98, "r2SCAN": 0.89, "r2SCAN_in_the_large_cell": 0.9}, "below_conduction_band_in_HSE06_eV": 4.11}]}, "Si_Hf": {"stable_charges_in_HSE06": [1, 0, -1, -2], "charge_transition_levels": [{"transition": "(+1/0)", "above_valence_band_eV": {"HSE06": 0.7, "PBE0": 1.07, "r2SCAN": 0.11, "r2SCAN_in_the_large_cell": 0.09}, "below_conduction_band_in_HSE06_eV": 4.99}, {"transition": "(0/-1)", "above_valence_band_eV": {"HSE06": 4.7, "PBE0": 5.1, "r2SCAN": 3.89, "r2SCAN_in_the_large_cell": 3.93}, "below_conduction_band_in_HSE06_eV": 0.98}, {"transition": "(-1/-2)", "above_valence_band_eV": {"HSE06": 4.99, "PBE0": 5.39, "r2SCAN": 4.33, "r2SCAN_in_the_large_cell": 4.33}, "below_conduction_band_in_HSE06_eV": 0.69}]}}, "states": [{"method": "HSE06", "charge": 5, "stable_for_fermi_levels_eV": [0.0, 0.16], "net_spin_μB": 0, "structure": "One N lies between the sites, with 2 O at 1.23 to 1.26 Å and 2 Hf at 2.56 to 2.95 Å. One Si lies between the sites, with 5 O at 1.70 to 1.80 Å and 2 Hf at 2.72 to 2.79 Å. A 7-fold site of Hf is empty, 1.43 Å from the N and 1.47 Å from the Si. A 3-fold site of O is empty, 1.64 Å from the N and 3.31 Å from the Si. The two empty sites are 2.05 Å apart. Those two atoms are 2.87 Å apart.", "energy_eV": {"HSE06": 15267.692}, "of_which_Kumagai_Oba_correction_eV": 1.208, "nearest_atoms": ["N 0.89 0.70 0.28", "Si -1.83 -0.02 -0.30", "O 0.65 1.61 -0.50", "O 0.52 0.93 1.46", "O -1.95 1.25 0.83", "O -1.21 -1.16 -1.41", "O -3.46 -0.59 -0.16", "O -1.70 1.14 -1.60", "O -1.53 -1.21 1.02", "Hf 2.63 -2.56 -0.67", "O 3.41 -1.37 0.96", "Hf 2.27 -0.26 2.21", "O 3.15 1.34 0.86", "O 1.70 -1.60 -2.28", "O 0.90 -1.63 2.67", "O 0.77 -3.36 -0.76", "Hf -2.66 -2.60 -0.63", "Hf -3.08 -0.21 2.19", "Hf 2.68 2.88 -0.55", "Hf -2.24 -0.28 -3.23"], "next_state_found": {"method": "HSE06", "higher_by_eV": {"HSE06": 0.16}, "net_spin_μB": 0, "structure": "One O lies between the sites, with 1 N at 1.21 Å, 3 O at 2.09 to 2.65 Å, 1 Si at 2.26 Å and 1 Hf at 2.64 Å. One N lies between the sites, with 2 O at 1.21 to 1.28 Å and 2 Hf at 2.41 to 2.94 Å. One Si lies between the sites, with 5 O at 1.71 to 1.79 Å and 2 Hf at 2.75 to 2.81 Å. A 7-fold site of Hf is empty, 1.12 Å from the O, 1.80 Å from the N and 1.36 Å from the Si. A 3-fold site of O is empty, 1.01 Å from the O, 1.07 Å from the N and 3.09 Å from the Si. A 3-fold site of O is empty, 2.13 Å from the O, 2.34 Å from the N and 3.20 Å from the Si."}}, {"method": "HSE06", "charge": 4, "stable_for_fermi_levels_eV": [0.16, 1.03], "net_spin_μB": 1, "structure": "One N lies 0.97 Å from a 7-fold site of Hf, with 2 O at 1.28 to 1.34 Å, 1 Si at 1.83 Å and 1 Hf at 2.90 Å. One Si lies 0.90 Å from a 7-fold site of Hf, with 4 O at 1.69 to 1.78 Å and 1 N at 1.83 Å. A 3-fold site of O is empty, 1.85 Å from the N and 2.80 Å from the Si. Those two atoms are 1.83 Å apart. Its largest moments, in μB, are 0.54 on N, 0.26 on O and 0.11 on O.", "energy_eV": {"HSE06": 15267.852}, "of_which_Kumagai_Oba_correction_eV": 0.656, "nearest_atoms": ["N -0.24 0.75 -0.12", "Si 1.42 0.09 0.26", "O -0.75 1.58 0.71", "O -0.42 1.05 -1.41", "O 1.33 -1.12 1.43", "O 2.14 1.27 -0.77", "O 1.58 -1.13 -0.98", "O 1.68 1.20 1.63", "O -3.20 -1.31 -0.95", "Hf -2.48 -2.53 0.67", "Hf -2.07 -0.15 -2.19", "O -1.52 -1.54 2.25", "O 3.88 -0.80 -0.11", "O -0.74 -1.57 -2.67", "O -0.62 -3.33 0.76", "Hf 2.86 -2.44 0.59", "O -3.02 1.36 -0.86"], "next_state_found": {"method": "HSE06", "higher_by_eV": {"HSE06": 0.4}, "net_spin_μB": 1, "structure": "One N lies between the sites, with 2 O at 1.29 to 1.31 Å and 1 Si at 1.80 Å. One Si lies 0.77 Å from a 7-fold site of Hf, with 4 O at 1.63 to 1.83 Å and 1 N at 1.80 Å. A 4-fold site of O is empty, 1.97 Å from the N and 2.76 Å from the Si. Those two atoms are 1.80 Å apart. Its largest moments, in μB, are 0.52 on N, 0.24 on O and 0.16 on O."}}, {"method": "HSE06", "charge": 3, "stable_for_fermi_levels_eV": [1.03, 2.14], "net_spin_μB": 0, "structure": "One N lies between the sites, with 2 O at 1.40 to 1.43 Å, 1 Si at 1.81 Å and 1 Hf at 2.56 Å. One Si lies 0.75 Å from a 7-fold site of Hf, with 4 O at 1.71 to 1.80 Å and 1 N at 1.81 Å. A 3-fold site of O is empty, 1.59 Å from the N and 2.65 Å from the Si. Those two atoms are 1.81 Å apart.", "energy_eV": {"HSE06": 15268.887}, "of_which_Kumagai_Oba_correction_eV": 0.186, "nearest_atoms": ["N -0.32 0.62 -0.15", "Si 1.39 0.16 0.26", "O -0.66 1.66 0.72", "O -0.25 1.14 -1.47", "O 1.42 -1.07 1.45", "O 2.22 1.31 -0.73", "O 1.70 -1.09 -0.95", "O 1.74 1.26 1.64", "Hf -1.86 -0.05 -2.06", "O -3.10 -1.25 -0.92", "Hf -2.36 -2.45 0.70", "O -1.43 -1.51 2.31", "O -0.61 -1.53 -2.63", "O -0.51 -3.27 0.79", "O -2.93 1.43 -0.83", "O 4.05 -0.79 -0.12", "Hf 2.96 -2.35 0.60"], "next_state_found": {"method": "HSE06", "higher_by_eV": {"HSE06": 0.28}, "net_spin_μB": 0, "structure": "One N lies between the sites, with 2 O at 1.42 to 1.43 Å, 1 Si at 1.83 Å and 1 Hf at 2.46 Å. One Si lies 0.63 Å from a 7-fold site of Hf, with 4 O at 1.68 to 1.75 Å and 1 N at 1.83 Å. A 3-fold site of O is empty, 1.60 Å from the N and 2.59 Å from the Si. Those two atoms are 1.83 Å apart."}}, {"method": "HSE06", "charge": 2, "stable_for_fermi_levels_eV": [2.14, 2.17], "net_spin_μB": 1, "structure": "One N lies between the sites, with 1 O at 1.35 Å, 1 Si at 1.82 Å and 1 Hf at 2.22 Å. One Si lies 0.59 Å from a 7-fold site of Hf, with 4 O at 1.71 to 1.78 Å and 1 N at 1.82 Å. A 3-fold site of O is empty, 1.32 Å from the N and 2.53 Å from the Si. Those two atoms are 1.82 Å apart. Its largest moments, in μB, are 0.73 on N and 0.18 on O.", "energy_eV": {"HSE06": 15271.029}, "of_which_Kumagai_Oba_correction_eV": -0.062, "nearest_atoms": ["N -0.09 0.06 -0.63", "Si 1.04 0.68 0.65", "O -0.02 0.89 -1.70", "O -0.24 1.76 1.02", "O 1.42 -0.79 1.45", "O 2.12 1.39 -0.49", "O 1.94 1.47 1.96", "Hf -1.79 -0.12 -2.05", "Hf -2.24 -2.40 0.78", "O -3.04 -1.25 -0.84", "O -1.31 -1.46 2.40", "O 2.04 -1.37 -1.08", "O -0.53 -1.61 -2.65", "O -0.40 -3.23 0.89", "O -2.71 1.42 -0.73"], "next_state_found": {"method": "HSE06", "higher_by_eV": {"HSE06": 0.31}, "net_spin_μB": 1, "structure": "One N lies between the sites, with 1 O at 1.37 Å, 1 Si at 1.86 Å and 2 Hf at 2.40 to 2.94 Å. One Si lies 0.54 Å from a 7-fold site of Hf, with 4 O at 1.69 to 1.90 Å and 1 N at 1.86 Å. A 4-fold site of O is empty, 1.21 Å from the N and 2.64 Å from the Si. Those two atoms are 1.86 Å apart. Its largest moments, in μB, are 0.76 on N and 0.17 on O."}}, {"method": "HSE06", "charge": 1, "stable_for_fermi_levels_eV": null, "net_spin_μB": 0, "structure": "One Si lies 0.59 Å from a 7-fold site of Hf, with 3 O at 1.63 to 1.68 Å and 1 N at 1.75 Å. One N lies between the sites, with 1 O at 1.51 Å, 1 Si at 1.75 Å and 2 Hf at 2.31 to 2.80 Å. A 4-fold site of O is empty, 2.48 Å from the Si and 1.17 Å from the N. Those two atoms are 1.75 Å apart.", "energy_eV": {"HSE06": 15273.225}, "of_which_Kumagai_Oba_correction_eV": -0.116}, {"method": "HSE06", "charge": 0, "stable_for_fermi_levels_eV": null, "net_spin_μB": 1, "structure": "One Si lies 0.56 Å from a 7-fold site of Hf, with 3 O at 1.64 to 1.71 Å and 1 N at 1.77 Å. One N lies 0.63 Å from a 4-fold site of O, with 1 Si at 1.77 Å, 3 Hf at 2.38 to 2.77 Å and 6 O at 2.39 to 2.97 Å. Those two atoms are 1.77 Å apart. Its largest moments, in μB, are 0.77 on N and 0.15 on O.", "energy_eV": {"HSE06": 15275.648}, "of_which_Kumagai_Oba_correction_eV": 0}, {"method": "HSE06", "charge": -1, "stable_for_fermi_levels_eV": [2.17, 5.44], "net_spin_μB": 0, "structure": "One N lies 0.44 Å from a 4-fold site of O, with 1 Si at 1.75 Å, 3 Hf at 2.22 to 2.30 Å and 6 O at 2.45 to 2.82 Å. One Si lies 0.74 Å from a 7-fold site of Hf, with 3 O at 1.66 to 1.69 Å and 1 N at 1.75 Å. Those two atoms are 1.75 Å apart.", "energy_eV": {"HSE06": 15277.538}, "of_which_Kumagai_Oba_correction_eV": 0.288, "nearest_atoms": ["N 0.81 0.27 -0.22", "Si -0.81 -0.27 0.22", "O -1.49 0.77 1.32", "O -1.41 0.21 -1.27", "O -1.85 -1.59 0.30", "Hf 1.76 1.79 1.09", "Hf 0.08 1.51 -1.98", "Hf 2.17 -1.12 -1.44", "O 0.73 2.94 -0.57", "O 0.82 -2.44 -0.61", "O 0.87 0.49 2.51", "O 1.63 0.38 -2.92", "Hf -2.91 -1.14 -1.60"], "next_state_found": {"method": "HSE06", "higher_by_eV": {"HSE06": 0.06}, "net_spin_μB": 0, "structure": "One Si lies 0.54 Å from a 7-fold site of Hf, with 3 O at 1.65 to 1.77 Å and 1 N at 1.77 Å. One N lies 0.43 Å from a 4-fold site of O, with 1 Si at 1.77 Å, 3 Hf at 2.24 to 2.47 Å and 5 O at 2.66 to 2.85 Å. Those two atoms are 1.77 Å apart."}}, {"method": "HSE06", "charge": -2, "stable_for_fermi_levels_eV": [5.44, 5.48], "net_spin_μB": 1, "structure": "One N lies on a 3-fold site of O, with 1 Si at 1.68 Å, 2 Hf at 2.00 to 2.11 Å and 2 O at 2.53 to 2.55 Å. One Si lies 0.65 Å from a 7-fold site of Hf, with 1 N at 1.68 Å, 2 O at 1.68 to 1.72 Å and 1 Hf at 2.84 Å. Those two atoms are 1.68 Å apart. Its largest moments, in μB, are 0.58 on Si.", "energy_eV": {"HSE06": 15282.98}, "of_which_Kumagai_Oba_correction_eV": 0.737, "nearest_atoms": ["N -0.61 -0.58 -0.04", "Si 0.61 0.58 0.04", "O 0.05 1.91 0.90", "O 0.43 1.14 -1.57", "Hf -1.64 -2.15 0.65", "Hf -1.29 -0.07 -1.97", "O -2.89 -1.14 -1.04", "O 2.95 1.66 -0.93", "O 1.95 -1.17 1.76", "O 2.42 -1.25 -1.06", "O -0.97 -1.58 2.60", "O 2.46 1.58 1.99", "O -2.37 1.57 -0.78", "O -0.05 -1.49 -2.72", "O 0.05 -3.28 0.94"], "next_state_found": {"method": "HSE06", "higher_by_eV": {"HSE06": 0.1}, "net_spin_μB": 1, "structure": "One N lies on a 4-fold site of O, with 1 Si at 1.75 Å, 3 Hf at 2.14 to 2.23 Å and 5 O at 2.62 to 2.76 Å. One Si lies 0.64 Å from a 7-fold site of Hf, with 2 O at 1.70 to 1.73 Å and 1 N at 1.75 Å. Those two atoms are 1.75 Å apart. Its largest moments, in μB, are 0.57 on Si."}}, {"method": "HSE06", "charge": -3, "stable_for_fermi_levels_eV": [5.48, 5.69], "net_spin_μB": 0, "structure": "One N lies on a 3-fold site of O, with 1 Si at 1.76 Å, 2 Hf at 1.98 to 2.05 Å and 2 O at 2.57 Å. One Si lies 0.50 Å from a 7-fold site of Hf, with 1 N at 1.76 Å and 2 O at 1.79 to 1.86 Å. Those two atoms are 1.76 Å apart.", "energy_eV": {"HSE06": 15288.456}, "of_which_Kumagai_Oba_correction_eV": 1.377, "nearest_atoms": ["N -0.70 -0.53 -0.06", "Si 0.70 0.53 0.06", "O -0.04 1.95 0.88", "O 0.38 1.16 -1.66", "Hf -1.69 -2.12 0.59", "Hf -1.28 -0.04 -1.97", "O -2.98 -1.14 -1.08", "O 1.94 -1.22 1.78", "O 2.44 -1.30 -1.13", "O 3.01 1.72 -1.05", "O 2.45 1.62 2.02", "O -2.44 1.59 -0.82", "O -1.02 -1.58 2.56", "O -0.09 -1.50 -2.75", "O 0.01 -3.27 0.90"], "next_state_found": {"method": "HSE06", "higher_by_eV": {"HSE06": 0.2}, "net_spin_μB": 0, "structure": "One Si lies 0.47 Å from a 7-fold site of Hf, with 1 N at 1.74 Å and 2 O at 1.82 to 1.89 Å. One N lies on a 3-fold site of O, with 1 Si at 1.74 Å and 2 Hf at 2.00 to 2.06 Å. Those two atoms are 1.74 Å apart."}}, {"method": "HSE06", "charge": -4, "stable_for_fermi_levels_eV": null, "net_spin_μB": 1, "structure": "One N lies 0.50 Å from a 4-fold site of O, with 1 Si at 1.74 Å, 3 Hf at 2.17 to 2.26 Å and 3 O at 2.44 to 2.69 Å. One Si lies 0.76 Å from a 7-fold site of Hf, with 3 O at 1.66 to 1.67 Å and 1 N at 1.74 Å. Those two atoms are 1.74 Å apart. Its largest moments, in μB, are 0.30 on Hf.", "energy_eV": {"HSE06": 15295.135}, "of_which_Kumagai_Oba_correction_eV": 2.063}, {"method": "HSE06", "charge": -5, "stable_for_fermi_levels_eV": null, "net_spin_μB": 0, "structure": "One Si lies 0.77 Å from a 7-fold site of Hf, with 3 O at 1.65 to 1.69 Å and 1 N at 1.74 Å. One N lies 0.52 Å from a 4-fold site of O, with 1 Si at 1.74 Å, 3 Hf at 2.17 to 2.25 Å and 4 O at 2.45 to 2.81 Å. Those two atoms are 1.74 Å apart.", "energy_eV": {"HSE06": 15301.25}, "of_which_Kumagai_Oba_correction_eV": 2.88}], "search": {"charges_tried": [-5, -4, -3, -2, -1, 0, 1, 2, 3, 4, 5, 6, 7], "r2SCAN_relaxations_in_the_small_cell": 742, "r2SCAN_relaxations_in_the_main_cell": 85, "HSE06_relaxations": 45}, "host_crystal": {"lattice": "relaxed in r²SCAN", "primitive_cell_Å": ["5.1140 0.0000 -0.0063", "0.0000 5.1815 0.0000", "-0.8642 0.0000 5.2243"], "atoms_Å": ["Hf 0.8923 0.2168 1.5230", "Hf 3.3574 4.9648 3.6950", "Hf 3.7896 2.8075 1.0828", "Hf 0.4602 2.3740 4.1351", "O -0.1845 3.8465 2.7241", "O 4.4343 1.3350 2.4938", "O 4.0022 1.2557 5.1060", "O 0.2476 3.9258 0.1120", "O 1.6318 0.8613 3.4243", "O 2.6180 4.3202 1.7937", "O 2.1859 3.4521 4.4058", "O 2.0639 1.7294 0.8121"], "static_permittivity_in_r2SCAN_xx_yy_zz": [19.8, 18.3, 15.0], "supercells": {"small": {"atoms": 96, "nearest_image_Å": 10.6}, "main": {"atoms": 144, "nearest_image_Å": 12.4, "matrix": [[-1, 2, -1], [1, 2, 1], [2, -1, -1]], "k_point": [0.23, -0.23, -0.208]}, "large": {"atoms": 288, "nearest_image_Å": 15.9}}}, "notes_on_the_results": {"notes_with_values_in_HSE06_unless_they_name_another_method": ["N_O–Si_Hf(+5) is metastable: in HSE06 the same atoms are 0.52 eV lower as another defect, which isn't counted and wasn't itself searched. There: One N lies 0.85 Å from a 7-fold site of Hf, with 2 O at 1.22 to 1.25 Å and 1 Si at 2.05 Å. One Si lies between the sites, with 5 O at 1.72 to 1.82 Å, 1 N at 2.05 Å and 2 Hf at 2.77 to 2.82 Å. A 3-fold site of O is empty, 2.01 Å from the N and 3.16 Å from the Si. Those two atoms are 2.05 Å apart.", "N_O–Si_Hf(+4) has rearranged so that the N lies 0.97 Å from a site of Hf, so its binding and levels aren't those of a plain pair on nearest sites.", "N_O–Si_Hf(-2) has more electrons than such parts usually hold, near the conduction band, so some may be the host's own.", "N_O–Si_Hf(-3) has more electrons than such parts usually hold, near the conduction band, so some may be the host's own.", "N_O(+6) has more of the host's atoms off their sites than at -1, so its further carriers may be held by the rearranged host as much as by the defect.", "N_O(+6) has a charge correction of 3.3 eV, so its energy is less sure.", "N_O(+6) fits a point charge poorly, so its correction may be off by 0.2 eV, by a rough estimate.", "N_O(+5) fits a point charge poorly, so its correction may be off by 0.2 eV, by a rough estimate.", "N_O(+3) has more of the host's atoms off their sites than at -1, so its further carriers may be held by the rearranged host as much as by the defect.", "Si_Hf(-2) has more electrons than such parts usually hold, near the conduction band, so some may be the host's own.", "In HSE06 the host traps a hole by itself, 0.10 eV from the band's edge, so a further one that a defect holds no more than 0.05 eV deeper isn't counted."]}, "run_times": ["search of many r²SCAN relaxations, four at a time, in the small cell, 15 runs (96 atoms): 1,975 to 4,993 s each on 16 vCPUs (AMD EPYC, Intel Xeon).", "r²SCAN relaxation, in the main cell, 94 runs: 79 to 462 s each on 8 vCPUs (AMD EPYC, Intel Xeon).", "HSE06 band edges, in the primitive cell (12 atoms): 17 s on 32 vCPUs (AMD EPYC).", "r²SCAN band edges, in the primitive cell, 2 runs (12 atoms): 8 to 42 s each on 32 vCPUs (AMD EPYC).", "HSE06 relaxation, in the main cell, 46 runs: 7 to 29 s each on one H100.", "r²SCAN relaxation, in the large cell: 94 s on 32 vCPUs (AMD EPYC).", "r²SCAN relaxation, in the large cell, 8 runs: 7 to 16 s each on one H100.", "PBE0 relaxation, in the main cell, 9 runs: 6 to 13 s each on one H100.", "PBE0 band edges, in the primitive cell (12 atoms): 15 s on 32 vCPUs (AMD EPYC)."]}